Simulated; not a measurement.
{"material": "amorphous SiO₂/largely crystalline HfO₂ with an oxide layer of 50% Be and 50% Ge", "family": "dipole layers between amorphous silica and largely crystalline hafnia", "design": {"dopant": "Be", "codopant": "Ge", "share": 50}, "added_cations_1e14_per_cm2": {"Be": 3.63, "Ge": 3.63}, "method": "Learned potentials made this structure. NEP89 quenched the two films, and PET-MAD relaxed them, and then, with every mass set to 25 u, melted the middle of the stack at 5000 K, held it at 3200 K for 4.5 ps, cooled it to 1400 K in 9 ps and then to 100 K, and relaxed it. r²SCAN at 500 eV (PAW, Γ point, dipole correction) then relaxed it for up to 12 steps, towards 0.12 eV/Å. Atoms tagged 0 stayed where the potentials put them, and those tagged 2 moved as one body. The undoped stacks' and crystalline oxides' values were calculated beforehand in the DFT code, with the same PAW files. A threshold shift is the vacuum step of a blank, which is the same stack with a layer of HfO₂, less this stack's.", "check_against_measurements": "This method missed its check: for six elements, differences between mean shifts were 0.32 V off, where 0.25 was allowed and predicting no change gives 0.44. That supports a large change's direction, and not its size. The other quantities are unchecked. No measured shift was compared for Be. No measured shift was compared for Ge.", "limits": "There is no silicon channel, gate metal or fixed charge, and the layer was put at the interface by hand. The potentials have no explicit long-range electrostatics. PET-MAD's energies favour large dipoles more than r²SCAN's do, so it probably exaggerates differences between layers. The slab's free faces can set its gap. The melt's height is fixed by an assumed volume for each oxide, which the added thickness mostly repeats.", "note": "This is one small glass. Its step scatters from glass to glass by 0.6 to 1.2 V, depending on the layer, so only the mean of many is a prediction. A state's shares are as the DFT code divides it among the atoms, and another division would give other shares.", "zero_of_the_shifts": "The blank only adds HfO₂ to HfO₂, which should shift nothing, yet its vacuum step lies 0.26 ± 0.05 V from that of the stack with no layer, for an unknown cause. So the zero of these shifts is unsure by about that much, and those from the blank were mostly more negative than the measured ones.", "threshold_shift_of_all_cells_V": {"mean": 0.158, "standard_error": 0.072, "cells": 126, "mean_from_the_stack_with_no_layer": 0.423}, "r2SCAN": {"vacuum_step_hafnia_less_silica_eV": -1.56, "slab_gap_eV": 3.898, "highest_filled_state_shares": {"O": 0.95, "Si": 0.0, "Hf": 0.05, "Be": 0.0, "Ge": 0.0}, "lowest_empty_state_shares": {"O": 0.51, "Si": 0.02, "Hf": 0.21, "Be": 0.01, "Ge": 0.25}, "threshold_shift_V": -0.025, "largest_force_left_eV_per_angstrom": 0.1, "dopants": {"Be": {"effective_coordination_number": 3.29, "oxygen_bond_angstrom": 1.578, "share_of_its_oxygens_on_Si": 0.67, "share_of_its_oxygens_on_Hf": 0.25}, "Ge": {"effective_coordination_number": 4.4, "oxygen_bond_angstrom": 1.806, "share_of_its_oxygens_on_Si": 0.41, "share_of_its_oxygens_on_Hf": 0.47}}, "Si_O_Si_bridges": 39, "oxygens_on_one_Si": 18, "O_O_bonds": 0}, "structure_from_the_learned_potentials": {"cell_angstrom": [10.5, 10.5, 28.0], "elements": "O O Si O O O O Si O O O Si O O O Si O Si Si O O O O O O O Si O Si Si O O O Si O O Si O Si O Si O O O O Si O O Si O Si O O O O Si O O Si O O Si Si O O Si Si O Si Si O O O Hf O Hf O Hf Hf Hf Hf Hf O O O O O Hf O O O O O O O Hf O Hf O Hf O Hf O O Hf O Hf O Hf O O O Hf O O O O Hf O O O O O Hf O Hf Hf O O O Hf O Hf O O O O Hf O Hf O O O O O Be Ge Be Ge O Be O Be O O O O Ge O O O Ge O O", "tags": "01110110011110011111010011011001010100000110011000001100011110110000110111122212122222121112121122212221112212111122212212121121121111112222212111111111111111111111", "positions_angstrom": [[8.967, 6.445, 8.193], [9.286, 9.648, 12.981], [0.516, 2.407, 14.242], [5.004, 6.87, 9.71], [9.405, 0.626, 8.079], [8.282, 5.919, 12.601], [9.193, 4.898, 10.307], [9.169, 3.607, 6.324], [5.308, 5.463, 5.365], [3.634, 4.471, 12.581], [7.465, 0.045, 15.336], [6.234, 6.781, 10.746], [1.225, 9.53, 12.122], [7.286, 8.563, 7.957], [1.901, 3.538, 7.606], [7.899, 1.254, 16.245], [7.275, 0.363, 9.37], [2.065, 4.344, 9.008], [8.852, 0.046, 9.46], [2.768, 9.586, 9.806], [4.008, 9.13, 7.446], [3.644, 4.73, 9.16], [6.119, 5.39, 7.798], [0.86, 5.498, 8.866], [7.494, 0.965, 12.67], [8.062, 5.517, 14.885], [3.455, 10.267, 8.441], [6.52, 5.18, 10.893], [2.678, 9.804, 11.418], [6.698, 5.622, 6.246], [3.082, 10.198, 5.284], [3.167, 0.779, 11.81], [2.336, 0.606, 7.617], [9.059, 0.642, 12.418], [7.866, 4.524, 5.899], [7.91, 3.339, 11.992], [9.377, 0.523, 6.452], [7.292, 7.122, 5.89], [1.704, 3.716, 6.003], [3.676, 7.601, 5.15], [1.979, 0.696, 6.022], [9.422, 0.717, 10.827], [0.686, 9.318, 14.837], [3.804, 6.419, 7.33], [4.608, 0.813, 8.964], [4.656, 4.066, 13.812], [5.87, 1.926, 10.883], [8.884, 2.026, 6.0], [8.414, 7.812, 8.867], [9.402, 3.874, 7.909], [4.685, 5.792, 8.521], [0.396, 0.261, 5.875], [1.816, 3.525, 10.406], [1.867, 2.51, 13.232], [2.661, 4.949, 5.44], [9.754, 5.168, 8.814], [0.123, 4.007, 5.642], [9.963, 1.664, 13.285], [6.676, 2.288, 12.218], [0.717, 4.846, 12.632], [7.604, 7.395, 10.205], [7.172, 8.71, 6.323], [8.022, 4.815, 11.391], [3.636, 8.758, 12.372], [8.358, 9.813, 5.954], [4.127, 9.036, 5.829], [3.829, 6.07, 5.747], [2.122, 2.226, 5.446], [0.23, 8.936, 13.293], [5.808, 0.524, 10.048], [5.762, 9.239, 5.657], [9.387, 8.982, 9.395], [10.486, 3.74, 14.967], [10.059, 5.691, 14.057], [3.919, 3.512, 15.126], [3.845, 9.336, 21.315], [0.343, 5.455, 22.795], [2.092, 1.499, 22.418], [0.393, 8.137, 16.846], [7.34, 4.092, 21.325], [5.46, 5.568, 18.76], [2.093, 6.752, 22.423], [9.083, 5.502, 20.843], [7.345, 7.9, 22.85], [9.081, 0.251, 20.832], [0.343, 7.897, 22.846], [3.802, 9.696, 19.003], [0.342, 4.089, 21.32], [7.4, 9.59, 19.306], [2.282, 1.998, 17.762], [7.46, 2.657, 15.606], [5.596, 8.221, 21.034], [7.058, 7.932, 14.943], [2.092, 5.501, 20.84], [0.15, 6.806, 18.526], [9.099, 0.059, 18.587], [7.34, 2.647, 22.848], [7.342, 9.338, 21.315], [9.089, 2.975, 21.031], [9.201, 5.448, 18.784], [9.092, 8.222, 21.031], [0.342, 9.337, 21.317], [7.337, 0.205, 22.789], [0.401, 4.294, 19.203], [3.932, 8.227, 17.43], [0.329, 9.467, 19.084], [9.088, 1.501, 22.417], [5.591, 2.975, 21.034], [1.888, 0.324, 18.712], [5.594, 5.504, 20.842], [9.173, 3.998, 17.356], [2.182, 7.234, 17.208], [0.426, 2.814, 17.249], [5.575, 4.388, 17.113], [3.844, 0.202, 22.788], [2.094, 2.972, 21.029], [0.343, 2.645, 22.841], [7.46, 4.423, 16.412], [5.59, 0.252, 20.83], [3.843, 7.896, 22.846], [7.286, 4.617, 19.236], [2.093, 8.222, 21.031], [7.952, 6.423, 17.443], [5.594, 6.751, 22.428], [3.842, 8.229, 15.388], [3.789, 3.261, 17.132], [5.591, 1.498, 22.418], [7.391, 1.154, 17.842], [3.843, 4.29, 19.074], [0.335, 0.204, 22.788], [5.731, 0.225, 18.64], [10.475, 6.648, 15.705], [1.993, 5.734, 18.629], [0.132, 1.494, 18.827], [5.568, 5.39, 14.168], [5.876, 9.362, 17.151], [7.34, 5.455, 22.805], [9.092, 6.752, 22.427], [3.84, 2.644, 22.848], [3.843, 4.088, 21.322], [2.09, 0.249, 20.835], [1.962, 4.377, 17.134], [3.843, 5.454, 22.797], [3.812, 6.826, 18.978], [5.632, 2.877, 13.283], [2.793, 1.221, 13.175], [6.908, 6.467, 13.788], [1.618, 0.015, 15.463], [2.045, 3.935, 12.094], [5.569, 9.66, 13.609], [6.788, 9.512, 14.547], [5.57, 9.679, 10.867], [5.354, 8.958, 12.163], [2.929, 0.244, 14.404], [4.792, 1.691, 17.809], [9.466, 1.186, 16.703], [6.033, 7.392, 12.286], [7.205, 8.009, 16.889], [8.834, 8.89, 17.189], [1.098, 1.569, 15.495], [5.64, 7.05, 17.327], [3.909, 9.315, 14.101], [0.051, 7.374, 13.147], [1.882, 9.832, 16.938]]}, "structure_after_r2SCAN": {"cell_angstrom": [10.5, 10.5, 28.0], "elements": "O O Si O O O O Si O O O Si O O O Si O Si Si O O O O O O O Si O Si Si O O O Si O O Si O Si O Si O O O O Si O O Si O Si O O O O Si O O Si O O Si Si O O Si Si O Si Si O O O Hf O Hf O Hf Hf Hf Hf Hf O O O O O Hf O O O O O O O Hf O Hf O Hf O Hf O O Hf O Hf O Hf O O O Hf O O O O Hf O O O O O Hf O Hf Hf O O O Hf O Hf O O O O Hf O Hf O O O O O Be Ge Be Ge O Be O Be O O O O Ge O O O Ge O O", "tags": "01110110011110011111010011011001010100000110011000001100011110110000110111122212122222121112121122212221112212111122212212121121121111112222212111111111111111111111", "positions_angstrom": [[8.967, 6.445, 8.193], [9.241, 9.552, 12.873], [0.496, 2.329, 14.176], [4.996, 6.888, 9.689], [9.405, 0.626, 8.079], [8.247, 5.904, 12.521], [9.192, 4.858, 10.291], [9.169, 3.607, 6.324], [5.308, 5.463, 5.365], [3.602, 4.406, 12.476], [7.476, -0.06, 15.189], [6.233, 6.756, 10.703], [1.198, 9.476, 12.05], [7.286, 8.563, 7.957], [1.901, 3.538, 7.606], [7.858, 1.167, 16.085], [7.277, 0.338, 9.346], [2.061, 4.343, 8.996], [8.851, 0.034, 9.446], [2.752, 9.542, 9.754], [4.008, 9.13, 7.446], [3.634, 4.743, 9.17], [6.119, 5.39, 7.798], [0.86, 5.498, 8.866], [7.468, 0.914, 12.616], [8.007, 5.428, 14.782], [3.455, 10.267, 8.441], [6.507, 5.149, 10.814], [2.653, 9.745, 11.359], [6.698, 5.622, 6.246], [3.082, 10.198, 5.284], [3.165, 0.708, 11.754], [2.336, 0.606, 7.617], [9.027, 0.57, 12.375], [7.866, 4.524, 5.899], [7.892, 3.319, 11.984], [9.377, 0.523, 6.452], [7.292, 7.122, 5.89], [1.704, 3.716, 6.003], [3.676, 7.601, 5.15], [1.979, 0.696, 6.022], [9.422, 0.715, 10.802], [0.637, 9.241, 14.733], [3.804, 6.419, 7.33], [4.608, 0.813, 8.964], [4.605, 4.001, 13.712], [5.883, 1.914, 10.832], [8.884, 2.026, 6.0], [8.414, 7.812, 8.867], [9.402, 3.874, 7.909], [4.685, 5.792, 8.521], [0.396, 0.261, 5.875], [1.79, 3.46, 10.343], [1.826, 2.424, 13.142], [2.661, 4.949, 5.44], [9.754, 5.168, 8.814], [0.123, 4.007, 5.642], [9.926, 1.562, 13.269], [6.67, 2.25, 12.181], [0.681, 4.767, 12.555], [7.605, 7.387, 10.198], [7.172, 8.71, 6.323], [7.996, 4.776, 11.339], [3.605, 8.675, 12.277], [8.358, 9.813, 5.954], [4.127, 9.036, 5.829], [3.829, 6.07, 5.747], [2.122, 2.226, 5.446], [0.189, 8.852, 13.19], [5.815, 0.502, 10.024], [5.762, 9.239, 5.657], [9.392, 8.974, 9.391], [10.451, 3.662, 14.88], [10.012, 5.623, 13.964], [3.827, 3.423, 14.986], [3.762, 9.205, 21.128], [0.261, 5.324, 22.608], [2.009, 1.368, 22.232], [0.344, 8.072, 16.725], [7.258, 3.961, 21.138], [5.39, 5.458, 18.584], [2.011, 6.621, 22.236], [9.0, 5.371, 20.657], [7.262, 7.769, 22.663], [8.998, 0.12, 20.645], [0.26, 7.766, 22.659], [3.737, 9.579, 18.846], [0.26, 3.958, 21.134], [7.313, 9.463, 19.119], [2.208, 1.951, 17.723], [7.401, 2.562, 15.444], [5.513, 8.091, 20.848], [7.01, 7.851, 14.831], [2.009, 5.37, 20.653], [0.09, 6.696, 18.389], [9.022, -0.043, 18.419], [7.258, 2.516, 22.661], [7.26, 9.207, 21.129], [9.007, 2.844, 20.845], [9.126, 5.354, 18.606], [9.009, 8.091, 20.844], [0.259, 9.206, 21.13], [7.254, 0.074, 22.603], [0.324, 4.166, 19.019], [3.847, 8.118, 17.272], [0.258, 9.346, 18.873], [9.006, 1.37, 22.231], [5.508, 2.844, 20.847], [1.826, 0.224, 18.554], [5.511, 5.373, 20.655], [9.098, 3.902, 17.2], [2.102, 7.127, 17.048], [0.353, 2.742, 17.161], [5.486, 4.289, 16.945], [3.762, 0.071, 22.602], [2.012, 2.841, 20.842], [0.26, 2.514, 22.654], [7.381, 4.309, 16.267], [5.507, 0.121, 20.643], [3.76, 7.765, 22.659], [7.208, 4.478, 19.046], [2.01, 8.091, 20.844], [7.875, 6.333, 17.311], [5.512, 6.62, 22.241], [3.77, 8.067, 15.232], [3.715, 3.149, 16.98], [5.508, 1.367, 22.232], [7.316, 1.048, 17.673], [3.779, 4.168, 18.908], [0.252, 0.073, 22.601], [5.652, 0.111, 18.442], [10.369, 6.58, 15.61], [1.919, 5.625, 18.452], [0.057, 1.365, 18.701], [5.516, 5.319, 14.079], [5.789, 9.285, 16.939], [7.257, 5.324, 22.619], [9.009, 6.621, 22.24], [3.757, 2.513, 22.661], [3.76, 3.957, 21.135], [2.007, 0.118, 20.649], [1.897, 4.291, 16.96], [3.76, 5.323, 22.61], [3.727, 6.705, 18.8], [5.595, 2.812, 13.225], [2.781, 1.156, 13.112], [6.859, 6.398, 13.698], [1.593, -0.069, 15.346], [2.011, 3.861, 12.026], [5.508, 9.608, 13.543], [6.731, 9.424, 14.448], [5.577, 9.649, 10.825], [5.315, 8.911, 12.094], [2.9, 0.157, 14.321], [4.702, 1.534, 17.556], [9.416, 1.111, 16.566], [6.002, 7.341, 12.242], [7.14, 7.924, 16.745], [8.762, 8.789, 17.042], [1.096, 1.487, 15.417], [5.58, 6.975, 17.203], [3.854, 9.216, 14.006], [0.041, 7.287, 13.037], [1.893, 9.73, 16.792]]}, "run_times": ["melt and quench of 2 cells with the learned potential PET-MAD, 64 runs (164 atoms): 3,076 to 6,267 s each on 4 vCPUs (AMD EPYC).", "r²SCAN relaxation, 128 runs (164 atoms): 103 to 547 s each on 16 vCPUs (AMD EPYC, Intel Xeon).", "HSE06 single point, 4 runs (164 atoms): 415 to 1,285 s each on 16 vCPUs (AMD EPYC, Intel Xeon)."]}